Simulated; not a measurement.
{"formula": "PtTeCl2", "space_group": "P2_1/m", "property": "orbital make-up of the electronic states", "method": {"name": "r²SCAN+rVV10, with Löwdin's projections of the states", "program": "our DFT code", "known_error": "In our tests on 61 crystals, our DFT code and VASP agreed within 0.05 eV on a centre and 1 point on a share nine times in ten, but another choice of orbitals often changes a share by 10 to 60% of itself, and typically moves a centre by 0.1 eV, or by 0.3 for an early metal's d and 0.7 for a metal's p."}, "notes": ["Our DFT code projects the states on free atoms' orbitals, made orthogonal by Löwdin's method, and our own script averages over energy, so counts and shares are approximate.", "A shell's centre is the mean energy of the middle 80% of its filled states, over all its element's atoms, and its marks are the means around their 10% and 90% points. Its count includes its share of the bonds, so a formally empty shell has one too.", "Energies are from the valence-band top, and states are counted down to −12 eV, or −17 for Te 5s, Te 5p and Cl 3p. A shell may have gaps between its marks, so its centre is a mean and needn't be a level. Weight in a distant band can pull a mark far out, and the centre too.", "The shares of the highest filled and the lowest empty state are means over any states that are degenerate with them. Those within 0.3 eV can differ, since a flatter band nearby can outweigh that state.", "The rest of the states lies in shells that aren't named, such as most elements' outer s, or in no orbital, as between the atoms. Most metals' empty p shells aren't projected on, so their neighbours' counts and shares take in part of that weight.", "These states are calculated without spin–orbit coupling, which would split Pt 5d and Te 5p.", "The remaining notes are on the crystal's structure and ground state.", "In our tests on compounds of Rh, Ir, Pd, Pt or Au with oxygen or a halogen, the gap in r²SCAN+rVV10 was typically 30 to 50% narrower than HSE06's, which may itself be too wide."], "structure": {"cell": {"a": 7.849, "b": 3.712, "c": 7.481, "beta": 111.94}, "sites": [["Pt", "2e", 0.1627, 0.25, 0.2108], ["Te", "2e", 0.7822, 0.25, 0.9941], ["Cl", "2e", 0.4541, 0.25, 0.7703], ["Cl", "2e", 0.8762, 0.25, 0.5943]], "relaxed_in": "r²SCAN+rVV10", "starting_structure": "a calculated one from the Alexandria database"}, "values": {"filled_shells": {"Pt 5d": {"electrons_per_atom": 8.8, "centre_eV": -2.57, "lower_mark_eV": -5.1, "upper_mark_eV": -0.9}, "Te 5s": {"electrons_per_atom": 1.9, "centre_eV": -10.97, "lower_mark_eV": -13.3, "upper_mark_eV": -4.3}, "Te 5p": {"electrons_per_atom": 3.5, "centre_eV": -3.62, "lower_mark_eV": -6.5, "upper_mark_eV": -0.7}, "Cl 3p": {"electrons_per_atom": 5.4, "centre_eV": -2.63, "lower_mark_eV": -5.1, "upper_mark_eV": -0.8}}, "shares_within_0.3_eV_of_the_valence_band_top_percent": {"Cl 3p": 42, "Te 5p": 33, "Pt 5d": 14, "Te 5s": 2, "the rest": 9}, "shares_within_0.3_eV_of_the_conduction_band_bottom_percent": {"Te 5p": 45, "Pt 5d": 28, "Cl 3p": 19, "Te 5s": 1, "the rest": 8}, "shares_of_the_highest_filled_state_percent": {"Cl 3p": 45, "Te 5p": 36, "Pt 5d": 9, "Te 5s": 1, "the rest": 9}, "shares_of_the_lowest_empty_state_percent": {"Pt 5d": 39, "Te 5p": 38, "Cl 3p": 13, "Te 5s": 3, "the rest": 7}}, "ground_state": {"method": "r²SCAN+rVV10", "program": "our DFT code", "energy_above_hull_meV_per_atom": 7, "magnetic_order": "none"}, "run_times": {"this_property": ["Our DFT code, r²SCAN+rVV10 single point with density of states (8 atoms, 112 k-points, 960-point k-mesh for the density of states): 31 s on 16 vCPUs (Intel Xeon)."]}}